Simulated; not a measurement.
{"formula": "MnS", "space_group": "F-43m", "property": "the electronic and static permittivities, Born charges and optical vibrations at Γ", "method": {"name": "the dielectric response, starting from the crystal as relaxed in RPBE", "program": "our DFT code", "run_in": "RPBE", "as_run": ["Our DFT code calculated the response to a field and the vibrations at Γ by perturbation theory in RPBE, for the relaxed crystal, in its magnetic order and averaged over that order's domains."], "by_quantity": ["birefringence: RPBE, of the electrons alone, at long wavelengths; in size", "refractive index: RPBE, of the electrons alone, at long wavelengths"], "in_general": "Perturbation theory gives the electronic permittivity and, except in most magnets, the Born charges. Where it can't take the ground state's functional, another stands in. Harmonic vibrations give the ions' part. Against measurements, r²SCAN's electronic permittivity was typically 5% off (HSE06's 2%), at worst 31% high or 66% low, and the top frequency 3%. Across 120 crystals, r²SCAN's static permittivity was typically 4% off below 20, and 21% above. Our DFT code gives the electrons' response and force constants. A repeat uses VASP. Our own scripts take slopes where runs give only forces or Berry phases, impose symmetry and sum rules, find the modes, and apply Gonze and Lee's formulas."}, "notes": ["Our DFT code calculated the response to a field and the vibrations at Γ by perturbation theory in RPBE, for the relaxed crystal, in its magnetic order and averaged over that order's domains."], "structure": {"cell": {"a": 5.578}, "sites": [["Mn", "4a", 0, 0, 0], ["S", "4c", 0.25, 0.25, 0.25]], "relaxed_in": "RPBE", "starting_structure": "a measured one from the Crystallography Open Database"}, "values": {"electronic_permittivity": 7.81, "static_permittivity": 10.8, "refractive_index": 2.795, "birefringence": 0, "lowest_optical_vibration_at_Γ_in_cm⁻¹": 264, "highest_vibration_at_Γ_without_the_longitudinal_shift_in_cm⁻¹": 264, "highest_vibration_at_Γ_with_the_longitudinal_shift_in_cm⁻¹": 311}, "notes_on_the_results": {"notes": ["Electronic permittivity ε∞, with the ions held: 7.81. Well below the gap and above the vibrations, the mean gives a refractive index of 2.795.", "Born charges in e, as means over directions: Mn +1.94, S −1.94.", "Static permittivity, with the ions free and the cell held: 10.8. The ions' part comes from the vibration at 264 cm⁻¹, whose kinetic energy is 63% S and 37% Mn.", "Optical vibrations at Γ, without the longitudinal shift, in cm⁻¹: 264* (×3). Those marked * are infrared-active. With the field that a long polar wave brings, the highest frequency in any direction is 311 cm⁻¹."]}, "run_times": {"this_calculation": ["Our DFT code, RPBE DFPT Γ-point phonons, permittivity and Born charges with their ground state (8 atoms, 5×5×5 k-mesh, 6×6×6 k-mesh for the field's response in a reduced basis, spin-polarised): 2.6 min on 16 vCPUs (Intel Xeon)."]}}